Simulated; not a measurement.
{"material": "amorphous Ge₄₇Te₅₃", "family": "selector and phase-change alloys", "design": {"base": "Te", "second": "Ge", "second_percent": 47, "third": null, "third_percent": 0, "fourth": null, "fourth_percent": 0}, "nominal_atomic_percent": {"Ge": 47.0, "Te": 53.0}, "method": "One cell of this glass, which learned potentials quenched from the melt and DFT then relaxed. One cell's values scatter about the glass's. The melts were cooled under a load, which was chosen to bring six trial glasses near their measured densities. So fast a quench leaves more disorder than a real glass has, and the composition may really crystallise or unmix. VASP then calculated the cells in r²SCAN+rVV10 at one k-point, without spin. A cell counts as relaxed if no force is over 0.15 eV/Å. A learned potential proposes how the ions follow a strain or a field, and directions in which it slides are pinned. That can leave one cell's modulus a fifth too high. The moduli are Voigt's averages, an upper bound. Neighbours are counted within 0.4 Å of the sum of their covalent radii but not across four-membered rings, and their means are over the atoms. The mean bond length averages each kind of bond's median. The formation energy is from the elements' crystals and molecules, whose runs had their own cutoff and k-meshes, with no correction. The electrons' responses are plain r²SCAN's. The spectrum is of independent electrons on a finer mesh, with the empty bands raised by HSE06's shift. Tauc's line is fitted where α is 100,000 to 400,000 per cm. The index is at 1550 nm, from that spectrum alone. The index leaves out the defects' absorption, below the Tauc gap or under 0.25 eV in r²SCAN. A nearly gapless cell's index can be a fifth from the others'.", "check_against_measurements": {"summary": "Against measurements on chalcogenide films and glasses, this method's mean error, and its root-mean-square error in a change, were: density 3% low and 4% (32 cases, and 1 with no value); Young's modulus 14% low and 20% (32 cases); index 7% high and 11% (18 cases); dielectric constant κ 4% high and 24% (8 cases, and 2 with no value); Tauc gap 22% low and 29% (27 cases). Over amorphous materials of all sorts, they were 1% high and 2% for 50 bond lengths, and 1% high and 13% for 53 coordination numbers. Between like materials the Tauc gap did no better than predicting no change. There were too few cases to judge dielectric constant κ. No formation energy or thermal conductivity was compared.", "properties": {"density": {"bar": "met", "least_change_taken_as_resolved": "10%"}, "Young's modulus": {"bar": "missed, with an error in a change of 20%, against a bar of 13% and 44% for predicting no change", "least_change_taken_as_resolved": "22%"}, "refractive index": {"bar": "missed, with an error in a change of 11%, against a bar of 3.5% and 22% for predicting no change", "least_change_taken_as_resolved": "13%"}, "mean bond length": {"bar": "missed, with an error in a change of 2.7% among films, against a bar of 2% and 22% for predicting no change", "least_change_taken_as_resolved": "4%"}, "mean coordination number": {"bar": "missed, with an error in a change of 13% (15% among films), against a bar of 10% and 69% for predicting no change", "least_change_taken_as_resolved": "17%"}}, "failed": {"Tauc gap, between like materials": "an error in a change of 29%, against a bar of 9% and 24% for predicting no change"}}, "atoms_in_the_cell": {"Ge": 47, "Te": 53}, "density_g_per_cm3": 5.519, "youngs_modulus_gpa": 26.795, "mean_coordination": 3.0, "mean_bond_length_angstrom": 2.712, "formation_energy_ev_per_atom": 0.061, "bulk_modulus_gpa": 19.267, "shear_modulus_gpa": 10.564, "failures": [], "structure_from_the_learned_potential": {"cubic_cell_side_angstrom": 14.332, "positions_angstrom": {"Ge": [[9.394, 4.986, 0.239], [8.903, 0.251, 3.414], [11.515, 1.054, 10.703], [11.687, 13.046, 1.358], [13.764, 11.151, 7.876], [5.405, 4.139, 2.106], [4.158, 11.871, 0.896], [9.383, 8.167, 4.644], [6.283, 0.538, 9.098], [11.338, 3.057, 7.044], [10.609, 6.476, 10.268], [9.117, 8.524, 10.481], [14.212, 5.289, 0.227], [6.09, 13.574, 12.479], [2.823, 8.018, 4.579], [12.457, 0.295, 3.973], [9.448, 10.241, 3.182], [0.602, 12.646, 13.065], [4.631, 13.908, 5.952], [1.635, 6.669, 9.667], [5.753, 6.62, 1.555], [3.424, 3.558, 9.294], [2.295, 5.59, 0.757], [8.319, 2.483, 11.642], [13.628, 9.499, 4.308], [8.585, 12.442, 6.659], [5.033, 4.169, 5.737], [14.269, 7.511, 11.376], [7.717, 11.441, 1.911], [6.318, 0.501, 2.943], [0.544, 3.281, 7.237], [2.499, 12.557, 4.944], [2.396, 11.653, 2.62], [9.426, 9.669, 8.254], [6.523, 6.008, 9.204], [8.787, 3.422, 7.074], [0.604, 0.836, 6.683], [2.95, 12.425, 9.393], [12.33, 10.816, 11.383], [3.716, 13.271, 11.66], [13.88, 3.855, 3.342], [6.257, 6.457, 12.612], [1.538, 9.855, 7.62], [11.685, 7.975, 14.196], [2.146, 1.473, 0.792], [8.995, 12.795, 10.951], [7.132, 7.233, 5.241]], "Te": [[6.217, 10.506, 0.008], [13.043, 4.807, 6.162], [12.964, 6.781, 2.005], [3.065, 11.053, 12.954], [8.944, 13.492, 0.843], [3.784, 7.662, 0.084], [10.189, 5.93, 3.463], [13.846, 2.785, 0.647], [10.39, 12.139, 8.654], [9.116, 1.496, 9.336], [8.573, 5.072, 11.821], [2.091, 5.245, 3.345], [7.24, 10.234, 6.877], [9.74, 10.364, 12.247], [5.787, 1.85, 11.681], [3.585, 10.423, 6.051], [5.915, 3.356, 8.147], [11.165, 8.798, 6.431], [13.839, 9.43, 13.268], [5.303, 7.241, 7.11], [7.626, 4.791, 4.415], [5.739, 8.475, 3.392], [0.545, 7.866, 6.224], [10.696, 2.222, 3.294], [1.824, 0.727, 12.466], [3.738, 5.611, 10.941], [9.123, 6.016, 7.978], [10.295, 12.294, 4.654], [1.418, 9.236, 2.513], [3.774, 3.659, 14.223], [4.372, 1.774, 4.42], [12.213, 0.595, 6.822], [14.192, 12.04, 5.281], [0.322, 12.965, 9.621], [7.986, 7.359, 0.32], [6.063, 12.246, 3.777], [10.349, 1.79, 13.065], [3.581, 0.475, 8.268], [2.618, 4.863, 7.0], [7.543, 3.124, 0.877], [0.58, 13.079, 1.418], [4.768, 0.075, 0.702], [12.634, 8.42, 9.525], [0.634, 1.469, 4.034], [6.514, 8.485, 10.775], [11.644, 10.334, 1.758], [11.956, 3.558, 9.645], [2.773, 9.077, 9.735], [12.228, 13.202, 13.033], [7.442, 0.408, 6.39], [6.541, 12.226, 9.979], [0.418, 3.279, 9.867], [12.671, 5.679, 12.489]]}}, "structure_relaxed_by_dft": {"cubic_cell_side_angstrom": 14.521, "positions_angstrom": {"Ge": [[9.628, 5.328, 0.738], [8.923, 0.266, 3.552], [11.846, 1.234, 10.758], [11.787, 13.274, 1.456], [13.977, 11.194, 8.038], [5.574, 4.187, 2.203], [4.083, 12.014, 0.902], [9.329, 8.311, 4.668], [6.464, 0.512, 9.413], [11.663, 2.987, 7.152], [10.667, 6.477, 10.253], [9.27, 8.619, 10.581], [14.409, 5.425, 0.095], [6.104, 13.709, 12.74], [2.784, 8.105, 4.626], [12.6, 0.22, 4.13], [9.481, 10.357, 3.098], [0.555, 12.931, 13.372], [4.833, 14.073, 6.21], [1.625, 6.634, 9.861], [5.723, 6.736, 1.65], [3.462, 3.748, 9.193], [2.324, 5.58, 0.667], [8.543, 2.476, 11.908], [13.802, 9.538, 4.319], [8.621, 12.59, 6.699], [5.031, 4.077, 5.823], [14.51, 7.689, 11.577], [7.717, 11.668, 1.893], [6.227, 0.651, 2.961], [0.729, 3.433, 7.154], [2.427, 12.794, 5.108], [2.405, 11.819, 2.754], [9.486, 9.811, 8.323], [6.584, 5.989, 9.369], [9.111, 3.333, 7.243], [0.9, 1.007, 6.521], [3.057, 12.443, 9.556], [12.6, 10.964, 11.355], [3.738, 13.396, 11.828], [13.934, 3.929, 3.236], [6.64, 6.319, 12.816], [1.556, 9.865, 7.677], [11.801, 8.049, 14.276], [2.092, 1.521, 0.747], [9.237, 12.925, 11.064], [7.031, 7.371, 5.322]], "Te": [[6.196, 10.723, 14.487], [13.251, 4.78, 6.074], [13.177, 6.928, 1.858], [2.815, 11.256, 13.183], [9.014, 13.721, 0.905], [3.831, 7.643, 0.015], [10.144, 6.014, 3.576], [14.02, 2.882, 0.46], [10.491, 12.307, 8.649], [9.361, 1.548, 9.513], [9.048, 5.107, 12.097], [1.983, 5.291, 3.26], [7.224, 10.423, 7.053], [9.962, 10.489, 12.299], [5.912, 1.854, 11.878], [3.524, 10.532, 6.028], [5.959, 3.39, 8.213], [11.154, 8.863, 6.475], [13.899, 9.685, 13.44], [5.4, 7.509, 7.41], [7.43, 4.866, 4.434], [5.609, 8.653, 3.455], [0.44, 7.927, 6.309], [10.82, 2.162, 3.494], [1.851, 0.673, 12.586], [3.769, 5.55, 11.088], [9.118, 5.975, 8.024], [10.303, 12.429, 4.662], [1.453, 9.37, 2.577], [3.788, 3.584, 14.405], [4.229, 1.716, 4.717], [12.724, 0.57, 7.035], [14.336, 12.065, 5.354], [0.437, 13.016, 9.739], [8.0, 7.485, 0.434], [6.13, 12.523, 3.811], [10.826, 1.839, 13.283], [3.786, 0.368, 8.587], [2.678, 5.212, 6.93], [7.768, 3.383, 0.879], [0.536, 13.215, 1.487], [4.666, 0.064, 0.75], [12.952, 8.733, 9.701], [0.506, 1.513, 3.896], [6.712, 8.442, 11.104], [11.706, 10.503, 1.693], [12.349, 3.707, 9.714], [3.027, 8.889, 9.599], [12.429, 13.76, 13.284], [7.531, 0.41, 6.553], [6.729, 12.378, 10.273], [0.597, 3.202, 9.833], [12.822, 5.866, 12.577]]}}, "run_times": ["melt and quench on a learned NEP in LAMMPS, and an anneal on PET-MAD-S 1.6, 6 runs (100 atoms): 1,084 to 1,390 s each on 4 vCPUs (AMD EPYC, Intel Xeon).", "r²SCAN+rVV10 relaxation in VASP, 6 runs (100 atoms): 621 to 881 s each on 16 vCPUs (AMD EPYC, Intel Xeon).", "r²SCAN response to a field in VASP, with no result, 3 runs: 65 to 154 s each on 16 vCPUs (AMD EPYC, Intel Xeon).", "r²SCAN+rVV10 elastic constants in VASP, 5 runs (100 atoms): 670 to 1,339 s each on 16 vCPUs (AMD EPYC, Intel Xeon).", "HSE06 levels in VASP, 4 runs (100 atoms): 157 to 227 s each on 16 vCPUs (AMD EPYC, Intel Xeon).", "r²SCAN optical spectrum in VASP, 4 runs (100 atoms): 340 to 856 s each on 16 vCPUs (AMD EPYC, Intel Xeon).", "r²SCAN response to a field in VASP (100 atoms): 3,559 s on 16 vCPUs (AMD EPYC).", "r²SCAN+rVV10 force constants in VASP (100 atoms): 841 s on 16 vCPUs (AMD EPYC).", "r²SCAN+rVV10 elastic constants in VASP, with no result: 247 s on 16 vCPUs (Intel Xeon)."]}